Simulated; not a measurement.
{"formula": "Fe2AlB2", "space_group": "P4/mbm", "property": "Bader charges", "method": {"name": "r²SCAN, with Bader's analysis of the density", "program": "our DFT code", "known_error": "In our tests on over 100 crystals, our DFT code's and VASP's mean charges of an element differed by 0.01 e in the median, and by about 0.3 e at most, in perchlorates, where our DFT code's match a calculation with all the electrons."}, "notes": ["A Bader charge is not an oxidation state: in a salt it's usually smaller, and in an alloy it also counts how the atoms share the space.", "Our own script averages the atoms' charges, and gives any maximum of the density on a bond between two like atoms of a non-metal or metalloid to those atoms.", "Electrons between the atoms, as in an electride, count as an atom's unless the density has a maximum there.", "The remaining notes are on the crystal's structure and ground state.", "r²SCAN puts the magnetic metals Cr, Fe and Co too low in energy beside many of their compounds, so one that has been made can seem unstable, most of all where that element is among its competing phases.", "r²SCAN can give a metal moments that are too large, or that the real one lacks, and can choose the wrong order."], "caution": "The crystal's structure or ground state is in some doubt; see the notes after the results.", "values": {"mean_charges_e": {"Fe": -0.04, "Al": 2.23, "B": -1.07}, "mean_basin_volumes_Å3": {"Fe": 10.6, "Al": 4.1, "B": 9.4}}, "structure": {"cell": {"a": 5.546, "c": 2.861}, "sites": [["Fe", "4g", 0.1736, 0.6736, 0], ["Al", "2b", 0, 0, 0.5], ["B", "4h", 0.3875, 0.8875, 0.5]], "relaxed_in": "r²SCAN", "starting_structure": "a calculated one from the Alexandria database"}, "ground_state": {"method": "r²SCAN", "program": "our DFT code", "energy_above_hull_meV_per_atom": 23, "magnetic_order": "ferromagnetic"}, "notes_on_the_results": {"notes": ["The remaining notes are on the crystal's structure and ground state.", "The crystal lies 23 meV per atom above another structure of this formula, one from our own calculations in space group Pbam.", "Another structure of this formula, a measured one (COD 1530233) in space group Cmmm, lies 18 meV per atom below the crystal."]}, "run_times": {"this_property": ["Our DFT code, r²SCAN single point with Bader charges (10 atoms, 1,176 k-points, spin-polarised): 21 s on 16 vCPUs (AMD EPYC)."]}}